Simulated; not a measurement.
{"formula": "La3TaO7", "space_group": "Cmmm", "property": "band gap under pressure", "method": {"name": "r²SCAN, from cells of slightly less and more volume with the shape and atoms relaxed, at 0 K", "program": "dft", "known_error": "In our tests of r²SCAN on nine mostly stiff crystals without moments, the gap's dE/d ln V was on average 1.0 eV from the measured one and its dE/dP 7 meV per GPa, though a soft crystal's error per GPa can be many times that."}, "notes": ["The slopes leave out spin–orbit coupling, which can change them.", "The remaining notes are on the crystal's structure and ground state.", "In a wide-gap oxide of Ti, V, Nb, Ta, Mo or W, the gap in r²SCAN is typically 0 to 15% below the measured edge of absorption, by our tests.", "With spin–orbit coupling a gap in r²SCAN is usually too narrow, so it needn't be nearer the real one than the gap without."], "caution": "Some of these results are doubtful; see the notes after them.", "structure": {"cell": {"a": 7.689, "b": 11.12, "c": 3.957}, "sites": [["La", "2a", 0, 0, 0], ["La", "4f", 0.25, 0.25, 0.5], ["Ta", "2b", 0.5, 0, 0], ["O", "2c", 0.5, 0, 0.5], ["O", "4j", 0, 0.1301, 0.5], ["O", "8p", 0.1905, 0.377, 0]], "relaxed_in": "r²SCAN", "starting_structure": "a calculated one from the Alexandria database"}, "values": {"gap_slope_with_pressure_meV_per_GPa": null, "gap_slope_with_log_volume_eV": null, "least_direct_gap_slope_with_log_volume_eV": -0.62, "hydrostatic_bulk_modulus_GPa": 142}, "ground_state": {"method": "r²SCAN", "program": "dft", "energy_above_hull_meV_per_atom": 25, "band_gap_eV": 4.09, "band_gap_with_spin_orbit_eV": 3.99, "magnetic_order": "none"}, "notes_on_the_results": {"notes": ["With 2% less and more volume (steps of 0.02 in ln V), and the shape and atoms relaxed, the pressure changes by +2.95 and −2.71 GPa, which is a bulk modulus of 142 GPa. Each 1% of volume changes a by 0.51%, b by 0.36% and c by 0.13%.", "The r²SCAN gap changes by −19 meV when squeezed and by −44 meV when stretched. Those make no single slope, as the top of the valence bands moves to another k-point when stretched. The squeezed side alone gives a dE/d ln V of 0.97 eV and the stretched side −2.22, and neither counts as a result.", "The least direct gap changes by +10 meV when squeezed and by −14 meV when stretched, so its dE/d ln V is −0.62 eV and its dE/dP is 4.4 meV per GPa.", "A slope of under 1 eV in the volume is within the method's error, so even its sign is unsure.", "The remaining notes are on the crystal's structure and ground state.", "The crystal lies 25 meV per atom above another structure of this formula, one from the Materials Project in space group Cmcm."]}, "run_times": {"this_property": ["r²SCAN relaxation in a fixed cell, 6 runs (11 atoms, 240 k-points): from 8 s (2 steps) to 13 s (3 steps) on 16 vCPUs (AMD EPYC), summing to 66 s.", "r²SCAN single point with band energies, 3 runs (11 atoms, 54 k-points): from 14 s (bands at 49 k-points) to 15 s (bands at 50 k-points) on 4 vCPUs (AMD EPYC), summing to 44 s.", "Together these used 21 vCPU-minutes."]}}